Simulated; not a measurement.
{"formula": "MgZn2F6", "space_group": "P-31m", "property": "Seebeck coefficient against doping and temperature", "of": {"carriers": "electrons"}, "method": {"name": "Boltzmann equation at a constant relaxation time, on r²SCAN's bands with spin–orbit coupling", "program": "The DFT code and BoltzTraP2 26.3.1", "known_error": "In our only tests with gaps over 1 eV in r²SCAN, on three oxides and TiCoSb, whose gaps reach 2.2 eV, it fell short of all 14 measured coefficients, typically by a third."}, "notes": ["BoltzTraP2 interpolated the bands from 90 k-points that symmetry leaves distinct, and misses further points near the edges by about 1 meV.", "Each mass is that of one parabolic band with as many electrons and the same conductivity or Seebeck coefficient.", "The values without an axis are for grains of all orientations side by side.", "While one sign of carrier conducts, the coefficient depends on how the relaxation time changes with energy, and not on its length. The second set of values has scattering in proportion to the density of states, which in doped crystals missed measurements by more, nearly always falling short, and sometimes had the wrong sign.", "The highest power factor is sought among the dopings of 10¹⁷ to 10²¹ per cm³ that give the coefficient the carriers' own sign, and leave the Fermi level within 0.5 eV of the gap.", "Doping only moves the Fermi level in the static crystal's bands, which is crude at 10²¹ per cm³. Phonon drag and polarons are left out, and whether the crystal can be so doped or so heated isn't calculated.", "The remaining notes are on the crystal's structure and ground state.", "The gap of a halide in r²SCAN is typically 25 to 35% too narrow, by our tests."], "caution": "Some of these results are doubtful; see the notes after them.", "structure": {"cell": {"a": 5.097, "c": 4.436}, "sites": [["Mg", "1a", 0, 0, 0], ["Zn", "2d", "1/3", "2/3", 0.5], ["F", "6k", 0.3277, 0, 0.2547]], "relaxed_in": "r²SCAN", "starting_structure": "a calculated one, made by putting other elements into a structure from the Materials Project or the Crystallography Open Database and relaxing it with the learned potential PET-OMat"}, "values": {"net_doping_per_cm3": [1e+18, 1e+19, 1e+20, 1e+21], "seebeck_coefficient_microvolt_per_K": {"300 K": [-405, -214, -69, null], "600 K": [-495, -300, -125, null], "900 K": [-548, -352, -167, null]}, "seebeck_coefficient_with_scattering_by_density_of_states_microvolt_per_K": {"300 K": [-357, -172, -46, null], "600 K": [-448, -254, -90, null], "900 K": [-500, -304, -126, null]}, "seebeck_coefficient_by_axis_microvolt_per_K": {"a": {"300 K": [-406, -215, -69, null], "600 K": [-496, -300, -125, null], "900 K": [-549, -352, -168, null]}, "c": {"300 K": [-405, -214, -69, null], "600 K": [-495, -299, -124, null], "900 K": [-548, -351, -166, null]}}, "conductivity_over_relaxation_time_1e18_per_ohm_m_s": {"300 K": [0.055, 0.55, 5.4, null], "600 K": [0.054, 0.54, 5.3, null], "900 K": [0.053, 0.53, 5.2, null]}, "conductivity_over_relaxation_time_by_axis_1e18_per_ohm_m_s": {"a": {"300 K": [0.057, 0.57, 5.5, null], "600 K": [0.056, 0.56, 5.5, null], "900 K": [0.055, 0.55, 5.4, null]}, "c": {"300 K": [0.052, 0.51, 5.0, null], "600 K": [0.051, 0.5, 4.9, null], "900 K": [0.049, 0.49, 4.8, null]}}, "fermi_level_above_the_conduction_band_bottom_eV": {"300 K": [-0.06, 0.01, 0.15, null], "600 K": [-0.17, -0.04, 0.13, null], "900 K": [-0.3, -0.12, 0.11, null]}, "conductivity_mass_in_electron_masses": {"300 K": [0.51, 0.51, 0.53, null], "600 K": [0.52, 0.52, 0.53, null], "900 K": [0.53, 0.53, 0.54, null]}, "seebeck_mass_in_electron_masses": {"300 K": [0.5, 0.5, 0.51, null], "600 K": [0.51, 0.51, 0.51, null], "900 K": [0.51, 0.51, 0.52, null]}, "highest_power_factor_over_relaxation_time_1e10_W_per_m_K2_s": {"300 K": 3.0, "600 K": 8.3, "900 K": 15}, "doping_at_that_power_factor_per_cm3": {"300 K": 3e+19, "600 K": 9e+19, "900 K": 2e+20}, "seebeck_coefficient_at_that_power_factor_microvolt_per_K": {"300 K": -128, "600 K": -132, "900 K": -133}, "gap_of_these_bands_eV": 5.31}, "ground_state": {"method": "r²SCAN", "program": "dft", "energy_above_hull_meV_per_atom": 32, "magnetic_order": "none"}, "notes_on_the_results": {"notes": ["The bands have a gap of 5.31 eV, against a gap of 5.31 eV without spin–orbit coupling.", "Within 0.3 eV of their bottom, the conduction bands have minima at Γ (one valley).", "A null Seebeck coefficient at one doping is where the Fermi level would lie over 0.5 eV beyond the gap, which wasn't calculated.", "The remaining notes are on the crystal's structure and ground state.", "Another structure of this formula, one from Alexandria in space group P4_2/mnm, lies 30 meV per atom below the crystal."]}, "run_times": {"this_property": ["r²SCAN+SOC single point with band energies, 2 runs (9 atoms, 96 k-points): 6 s (bands at 60 k-points) and 7 s (bands at 70 k-points) on 16 vCPUs (AMD EPYC).", "BoltzTraP2, band interpolation and Boltzmann transport (9 atoms, 8 bands, 90 irreducible k-points): 6 s on 4 vCPUs (AMD EPYC).", "BoltzTraP2, band interpolation and search for valleys (9 atoms, 8 bands, 90 irreducible k-points): 4 s on 4 vCPUs (AMD EPYC).", "Together these used 4.1 vCPU-minutes."]}}